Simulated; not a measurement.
{"formula": "Cs2UBr4F2", "space_group": "C2/m", "property": "orbital make-up of the electronic states", "method": {"name": "r²SCAN+U (U = 1 eV on uranium), with Löwdin's projections of the states", "program": "dft", "known_error": "We haven't tested it with a U on an f shell, and without a U another choice of orbitals often changes a share by 10 to 60% of itself, and typically moves a centre by 0.1 eV, or by 0.3 for an early metal's d and 0.7 for a metal's p."}, "notes": ["The DFT code projects the states on free atoms' orbitals, made orthogonal by Löwdin's method, and our own script averages over energy, so counts and shares are approximate.", "A shell's centre is the mean energy of the middle 80% of its filled states, over all its element's atoms, and its marks are the means around their 10% and 90% points. Its count includes its share of the bonds, so a formally empty shell has one too.", "What a shell has below the lowest energy that is counted, as in the 2s bands of N, O and F, is left out, so its count can be short.", "Energies are from the valence-band top, and states are counted down to −12 eV, or −17 for Cs 5p. A shell may have gaps between its marks, so its centre is a mean and needn't be a level. Weight in a distant band can pull a mark far out, and the centre too.", "The U lowers the filled states of the shell that it acts on and raises the empty ones, so these figures depend on its size.", "In reality the 5f states of U are much changed by spin–orbit coupling and by correlation, which are left out, so their figures are only a rough guide.", "The shares of the highest filled and the lowest empty state are means over any states that are degenerate with them. Those within 0.3 eV can differ, since a flatter band nearby can outweigh that state.", "The rest of the states lies in shells that aren't named, such as most elements' outer s, or in no orbital, as between the atoms. Most metals' empty p shells aren't projected on, so their neighbours' counts and shares take in part of that weight.", "The empty d shell of Cs isn't projected on, so the other atoms' shares take in part of that weight.", "The d shell of U is wide enough to take in part of the neighbours' states, so its weight in the filled states can be too high.", "These states are calculated without spin–orbit coupling, which would split Br 4p and Cs 5p.", "The remaining notes are on the crystal's structure and ground state.", "The ground state's moments on uranium are the spins alone, without the orbital moments that spin–orbit coupling brings. The real moments on uranium, and their order, may be quite different, or they may vanish.", "In our tests on UO₂, CeO₂ and CeF₃, the gap in r²SCAN+U was about 1 to 3 eV too narrow (against the measured gaps in Chen and Kaltsoyannis, J. Phys. Chem. C 126, 11426, 2022; Lukens et al., Chemical Science, 2023; and Itoh et al., Journal of Luminescence, 2009).", "With spin–orbit coupling a gap in r²SCAN+U is usually too narrow, so it needn't be nearer the real one than the gap without.", "r²SCAN+U can choose the wrong magnetic order, or give one to a crystal that really has none."], "caution": "The crystal's structure or ground state is in some doubt; see the notes after the results.", "values": {"filled_shells": {"Cs 5p": {"electrons_per_atom": 6.0, "centre_eV": -7.56, "lower_mark_eV": -7.7, "upper_mark_eV": -7.4}, "U 6d": {"electrons_per_atom": 1.5, "centre_eV": -3.63, "lower_mark_eV": -5.5, "upper_mark_eV": -2.0}, "U 5f": {"electrons_per_atom": 2.7, "centre_eV": -1.02, "lower_mark_eV": -4.3, "upper_mark_eV": -0.1}, "Br 4p": {"electrons_per_atom": 5.5, "centre_eV": -2.01, "lower_mark_eV": -2.9, "upper_mark_eV": -1.3}, "F 2p": {"electrons_per_atom": 5.4, "centre_eV": -4.94, "lower_mark_eV": -5.9, "upper_mark_eV": -4.3}}, "shares_within_0.3_eV_of_the_valence_band_top_percent": {"U 5f": 82, "Br 4p": 17, "the rest": 1}, "shares_within_0.3_eV_of_the_conduction_band_bottom_percent": {"U 5f": 90, "F 2p": 6, "Br 4p": 2, "the rest": 2}, "shares_of_the_highest_filled_state_percent": {"U 5f": 69, "Br 4p": 30, "the rest": 1}, "shares_of_the_lowest_empty_state_percent": {"U 5f": 92, "F 2p": 5, "Br 4p": 2, "the rest": 1}, "other_spins_edge_below_the_valence_band_top_eV": 1.08, "other_spins_edge_above_the_conduction_band_bottom_eV": 0.64, "top_and_bottom_have_opposite_spins": false}, "structure": {"cell": {"a": 12.526, "b": 8.203, "c": 6.13, "beta": 101.59}, "sites": [["Cs", "4i", 0.3325, 0, 0.6748], ["U", "2a", 0, 0, 0], ["Br", "8j", 0.1026, 0.252, 0.7958], ["F", "4i", 0.1339, 0, 0.2626]], "relaxed_in": "r²SCAN+U (U = 1 eV on uranium)", "starting_structure": "a calculated one, made by putting other elements into a structure from the Materials Project or the Crystallography Open Database and relaxing it with the learned potential PET-OMat"}, "ground_state": {"method": "r²SCAN+U", "program": "dft", "energy_above_hull_meV_per_atom": 25, "magnetic_order": "ferromagnetic", "kind_of_order_is_decided_in_this_method": false}, "notes_on_the_results": {"notes": ["The highest energy at which Cs 5p holds most of the states is −7.47 eV, and the next band begins 1.50 eV above that.", "The remaining notes are on the crystal's structure and ground state.", "The magnetic order is undecided, since the lowest states are too close to rank with confidence.", "The gap depends on the order: in r²SCAN+U and on the same k-points, another state, with opposed spins and no net moment, has a gap that is 0.07 eV wider.", "The electrons with a U may settle in several states, and this is the lowest that a search found in this cell."]}, "run_times": {"this_property": ["r²SCAN+U single point with density of states (9 atoms, 4×4×4 k-mesh, 576-point k-mesh for the density of states, spin-polarised): 59 s on 16 vCPUs (Intel Xeon)."]}}